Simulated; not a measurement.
{"formula": "Na2CeThTe4", "space_group": "P2/m", "property": "plasma frequency and Fermi velocity", "method": {"name": "r²SCAN+rVV10", "program": "The DFT code and BoltzTraP2 26.3.1", "known_error": "In our tests on 28 metals, its plasma frequencies missed the measured ones by 13% in the median and were mostly too high, most of all in the magnets Fe and FeSn, at 1.7 and 2.6 times the measured."}, "notes": ["BoltzTraP2 interpolated the bands from 225 irreducible k-points. The sums over the Fermi surface are at 300 K, without spin–orbit coupling. The plasma frequency is Drude's, unscreened. All electrons are taken to have one mean free path λ, which isn't calculated. Correlations that make electrons heavier are left out.", "These are the figures of the magnetic order that is given, and can change much with that order.", "Where Ce's 4f states lie at the Fermi level, their correlation can make the real velocity and plasma frequency far lower.", "The remaining notes are on the crystal's structure and ground state.", "r²SCAN leaves the 4f electron of trivalent Ce at the Fermi level, which can make an insulator a metal. A partly filled 4f shell has several states in r²SCAN, and a calculation can end in one that is up to 0.1 eV per atom above the lowest.", "r²SCAN+rVV10 can give a metal moments that are too large, or that the real one lacks, and can choose the wrong order."], "caution": "The crystal's structure or ground state is in some doubt; see the notes after the results.", "values": {"plasma_frequency_eV": 1.86, "rms_fermi_velocity_1e5_m_per_s": 2.49, "resistivity_times_mean_free_path_1e-16_ohm_m2": 39.8, "lowest_plasma_frequency_eV": 1.63, "highest_plasma_frequency_eV": 2.12, "resistivity_times_mean_free_path_along_best_axis_1e-16_ohm_m2": 31.5, "resistivity_times_mean_free_path_along_worst_axis_1e-16_ohm_m2": 49.1, "spin_polarisation_of_current_percent": -1}, "structure": {"cell": {"a": 7.804, "b": 4.464, "c": 7.927, "beta": 108.81}, "sites": [["Na", "1a", 0, 0, 0], ["Na", "1e", 0.5, 0.5, 0], ["Ce", "1f", 0, 0.5, 0.5], ["Th", "1g", 0.5, 0, 0.5], ["Te", "2m", 0.2543, 0, 0.7476], ["Te", "2n", 0.2543, 0.5, 0.2524]], "relaxed_in": "r²SCAN+rVV10", "starting_structure": "a calculated one from the Alexandria database"}, "ground_state": {"method": "r²SCAN+rVV10", "program": "dft", "energy_above_hull_meV_per_atom": 26, "magnetic_order": "ferromagnetic", "kind_of_order_is_decided_in_this_method": false}, "notes_on_the_results": {"notes": ["The plasma frequency is 2.12 eV along b, 1.79 at 3° from the normal to the bc plane and 1.63 at 3° from c, with a root mean square of 1.86.", "The resistivity times λ is 31.5 × 10⁻¹⁶ Ω m² along b, 43.0 at 4° from the normal to the bc plane and 49.1 at 4° from c, with a harmonic mean of 39.8.", "The mean plasma frequency is 1.31 eV for the majority spin and 1.32 eV for the minority spin, which add in squares. In these sums the two spins have 0.52 and 0.17 states per eV and atom, with root-mean-square velocities of 2.03 and 3.54 × 10⁵ m/s. With one relaxation time, the current's spin polarisation is 1%, in favour of the minority spin.", "The remaining notes are on the crystal's structure and ground state.", "The magnetic order is undecided, since the states that were compared may fill their orbitals differently."]}, "run_times": {"this_property": ["r²SCAN+rVV10 single point with band energies, 3 runs (8 atoms, 336 k-points, spin-polarised): from 1.9 min (bands at 320 k-points) to 2.8 min (bands at 88 k-points) on 16 vCPUs (Intel Xeon), summing to 7.4 min.", "BoltzTraP2, band interpolation and Boltzmann transport, 2 runs (8 atoms, 9 bands): 3 s (88 irreducible k-points) and 3 s (225 irreducible k-points) on 4 vCPUs (Intel Xeon).", "Together these used 2.0 vCPU-hours."]}}